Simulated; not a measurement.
{"formula": "V4IrGaC2", "space_group": "P-6m2", "property": "optical response and colour of a metal", "method": {"name": "r²SCAN", "program": "dft", "known_error": "In our tests on 21 metals, its reflectance near 633 nm missed the measured one by 4 percentage points in the median, but by 19 to 28 in copper, TiN and AuAl₂, and in an earlier test by 38 in VN."}, "notes": ["The spectrum is that of independent particles, without local fields or spin–orbit coupling. The free electrons' damping isn't calculated, but taken as 0.1 eV. The transitions between bands are smeared by 0.1 eV, and their lifetimes, which would smooth peaks and dips, are left out.", "A reflectance is a flat surface's at normal incidence, and the colour is that of its mirror reflection in daylight. They and ε are means over polarisations. The film is free-standing and has that mean ε, and the sunlight is AM1.5G. The sphere is far smaller than the wavelength, and a value for a range is a mean over photon energy.", "The lowest plasmon is taken as the first energy at which ε₁ rises through zero with an ε₂ under 2, or under 5 if that zero is sharp. The strongest peak of energy loss can lie far higher. Over 8 eV ε₁ often grazes zero, so the plasmon can be many eV wide, and another zero could have counted. Its energy hasn't been tested against measurement."], "structure": {"cell": {"a": 2.871, "c": 12.934}, "sites": [["V", "2g", 0, 0, 0.3361], ["V", "2h", "1/3", "2/3", 0.1628], ["Ir", "1a", 0, 0, 0], ["Ga", "1d", "1/3", "2/3", 0.5], ["C", "2i", "2/3", "1/3", 0.2499]], "relaxed_in": "r²SCAN", "starting_structure": "a calculated one, made by putting other elements into a structure from the Materials Project or the Crystallography Open Database and relaxing it with the learned potential PET-OMat"}, "values": {"unscreened_plasma_energy_of_free_electrons_eV": 3.36, "least_unscreened_plasma_energy_over_polarisations_eV": 1.92, "polarisation_of_plasmon_and_onset": "across c", "lowest_plasmon_eV": 13.28, "interband_onset_eV": null, "reflectance_percent": {"450 nm": 58, "550 nm": 62, "633 nm": 63, "650 nm": 63}, "permittivity_at_633_nm": {"ε1": -0.03, "ε2": 35}, "interband_ε2": {"0.5 eV": 41, "0.75 eV": 73, "1 eV": 35, "1.25 eV": 38, "1.5 eV": 43, "2 eV": 35, "3 eV": 17, "5 eV": 13}, "plasmonic_quality_−ε1/ε2_at_633_nm": 0.0, "colour_CIELAB": {"L*": 82, "a*": 1, "b*": 4, "C*": 4}, "sunlight_absorbed_by_an_opaque_piece_percent": 39, "daylight_through_a_10_nm_film_percent": 15, "width_of_hyperbolic_range_eV": 0.0, "absorption_of_a_small_sphere_in_water_um2_per_um3": {"400 to 700 nm": 11, "700 to 1350 nm": 3.1}, "mean_interband_ε2_from_800_to_2500_nm": 48}, "ground_state": {"method": "r²SCAN", "program": "dft", "energy_above_hull_meV_per_atom": 1, "magnetic_order": "none"}, "notes_on_the_results": {"notes": ["The free electrons' plasma energy is 3.36 eV (3.9 across c and 1.9 along c). The plasmon is given for light polarised across c, where the crystal conducts best. That polarisation's ε₁ first rises through zero at 0.46 eV, but with an ε₂ of 46 that is too damped to count as a plasmon. The lowest zero that is sharp, or has little loss, is the plasmon at 13.28 eV.", "Up to 8 eV, the mean ε₂ of the transitions between bands has local peaks of 77 at 0.7 eV and 45 at 1.4 eV. For light polarised across c, the ε₂ of the transitions between bands is already over 1 at 0.3 eV, the lowest energy that is looked at, so no onset is given. A clear window, in which it stays under 1 just above the plasmon, is looked for only where the plasmon lies under 5 eV.", "At 633 nm, by axis, ε is −5.3 + 35i across c and 10 + 35i along c. Depending on the polarisation, it reflects 65% across c and 59% along c, a contrast of 6 points.", "The absorption of a small sphere of it in water has no strong, clear peak between 0.5 and 5 eV, but rises to 40 μm² per μm³ by 5 eV. The sphere's plasmon needs ε₁ near −3.5 and a small ε₂.", "From 3.79 eV to 4.71 eV, ε₁ is negative for one polarisation and positive for another, and that is the widest of several such stretches. But to count as hyperbolic it has to be larger in size than ε₂ in both, and no such range is 0.05 eV wide. Within that stretch it comes nearest at 4.28 eV, where ε is −3.8 + 13i across c and 4.4 + 12i along c."]}, "run_times": {"this_property": ["r²SCAN single point with independent-particle optics (8 atoms, 900 k-points, 104 bands, k·p interpolation between the k-points): 86 s on 4 vCPUs (AMD EPYC)."]}}